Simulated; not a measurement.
{"formula": "Mg5CoO6", "space_group": "C2/m", "property": "altermagnetism and spin splitting", "method": {"name": "r²SCAN+U (U = 2.3 eV on Co)", "program": "dft", "known_error": "Its classing of a given order agreed with a second analysis for all 137 antiferromagnets in our tests, so it is as sure as the calculated order and structure."}, "notes": ["The remaining notes are on the crystal's structure and ground state.", "In our tests on oxides, the gap in r²SCAN with a U missed measured ones by 0.5 eV on average, and was about as often too wide as too narrow.", "r²SCAN+U can choose the wrong magnetic order, or give one to a crystal that really has none."], "structure": {"cell": {"a": 5.159, "b": 8.944, "c": 5.165, "beta": 109.53}, "sites": [["Mg", "2a", 0, 0, 0], ["Mg", "4g", 0, 0.3346, 0], ["Mg", "4h", 0, 0.1674, 0.5], ["Co", "2d", 0, 0.5, 0.5], ["O", "4i", 0.2467, 0, 0.7537], ["O", "8j", 0.2473, 0.1688, 0.2478]], "relaxed_in": "r²SCAN+U (U = 2.3 eV on Co)", "starting_structure": "a calculated one from the Alexandria database"}, "values": {"is_altermagnet": false, "largest_spin_moment_within_a_sphere_μB": 2.61}, "ground_state": {"method": "r²SCAN+U", "program": "dft", "energy_above_hull_meV_per_atom": 2, "magnetic_order": "antiferromagnetic"}, "notes_on_the_results": {"notes": ["In the calculated order, spins are opposed in 1/4 of the Co–Co pairs at 5.16 Å and in all at 5.96 Å. The real crystal's pattern can be another.", "It isn't an altermagnet, since a translation takes one spin's atoms to the other's, which makes the two spins' bands the same at every k-point. None of the orders that were searched is one."]}}